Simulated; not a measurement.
{"formula": "Bi2Ga4O9", "space_group": "Pbam", "property": "the elastic constants, and the bulk, shear and Young's moduli", "method": {"name": "small strains, starting from the crystal as relaxed in MS2", "program": "VASP 6.6.1", "run_in": "MS2", "as_run": ["VASP strained the relaxed crystal, in MS2."], "in_general": "The cell is strained slightly along each independent direction, its atoms are relaxed, and the elastic constants are read from the stresses, in the ground state's own method and magnetic order. The moduli are Hill's means for a dense polycrystal at 0 K. They say how a perfect crystal gives at first, and nothing of when it yields or breaks. Our DFT code, VASP or ABINIT gives the forces and stresses, and our own scripts fit the constants to them. Outside our DFT code they also relax the atoms, and they correct VASP's stress for its cutoff."}, "notes": ["VASP strained the relaxed crystal, in MS2."], "structure": {"cell": {"a": 7.932, "b": 8.332, "c": 5.921}, "sites": [["Bi", "4g", 0.1727, 0.3289, 0], ["Ga", "4e", 0, 0, 0.2575], ["Ga", "4h", 0.1488, 0.6646, 0.5], ["O", "2d", 0, 0.5, 0.5], ["O", "4g", 0.1495, 0.0673, 0], ["O", "4h", 0.1309, 0.094, 0.5], ["O", "8i", 0.1293, 0.7925, 0.2415]], "relaxed_in": "MS2", "starting_structure": "a measured one from the Crystallography Open Database"}, "values": {"bulk_modulus_in_GPa": 96, "shear_modulus_in_GPa": 53, "Young's_modulus_in_GPa": 133}, "notes_on_the_results": {"notes": ["Elastic constants in GPa (atoms relaxed under strains of about 1%, x along a and y in the plane of a and b): C₁₁ = 130, C₁₂ = 70.6, C₁₃ = 57.4, C₂₂ = 152, C₂₃ = 66.6, C₃₃ = 208, C₄₄ = 63.7, C₅₅ = 41.0, C₆₆ = 70.4.", "A polycrystal, by Hill's mean: bulk modulus 96.3 GPa, shear modulus 52.6 GPa, Young's modulus 133 GPa, Poisson's ratio 0.27."]}, "run_times": {"this_calculation": ["The learned potential PET-OMat, finite-difference Hessian to precondition DFT's relaxation, 7 runs (30 atoms): 9 to 18 s each on 4 vCPUs (AMD EPYC), summing to 99 s.", "VASP, MS2 relaxation in a fixed cell for the elastic constants, 7 runs (30 atoms, 48 k-points): from 12 min (2 steps) to 35 min (6 steps) on 16 vCPUs, summing to 3.1 h.", "Together these used 50 vCPU-hours."]}}